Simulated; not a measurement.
{"property": "adsorption energy", "adsorbate": "Hf(OiPr)4", "adsorbate_name": "tetraisopropoxohafnium", "adsorbate_formula": "C12H28HfO4", "surface": "bare Cu(111)", "series": ["Adsorption of compounds of Hf on bare Cu(111), changing the ligands", "Adsorption of the compounds M(OiPr)4 on bare Cu(111), changing the central atom M", "Adsorption of Hf(OiPr)4 on the close-packed faces of bare metals, changing the metal", "Adsorption of Hf(OiPr)4 on the metals, nitrides and oxides that meet in selective deposition, changing the surface"], "definition": "The energy of the slab with one adsorbate, less those of the relaxed clean slab and the free adsorbate, so that a negative one means binding. It has no zero-point, thermal or spin–orbit term.", "method": "Plane-wave PAW DFT, with a dipole correction and Gaussian smearing of 0.2 eV, extrapolated to none. r²SCAN+rVV10 relaxed the slabs at a cutoff of 570 eV with a shifted 2×2 mesh, and their energies are single points with a shifted 3×3 mesh. rev-vdW-DF2 and vdW-DF2 each relaxed the lowest structure and its references again, with no search of its own (so a looser form may be lower in it) and with the slab scaled to its own lattice, at 510 eV (570 for vdW-DF2). The free adsorbate is in a box, at Γ with 0.01 eV of smearing, relaxed from a conformer that the learned potential OrbMol chose. The DFT code's cutoffs are the middle of a smooth edge, and its single points have its search for lower electronic states. The slab's runs have no spin.", "slab": "The slab was cut from the bulk crystal, with 4 atomic layers. The lowest 2 are held at the bulk's places. Its pattern was then repeated in a wider cell. Its cell has 108 Cu, and one adsorbate on one side, which is 0.67 per nm².", "search": "The learned potential PET-MAD with D3 and another learned potential proposed poses from 240 starts and 48 further moves. DFT took a few steps in 10 trials, and went on to relax 3. The search was for the whole molecule, and didn't look for its reactions, whose products may lie much lower. Starts were put in contact, so a barrier may lie between the gas and a structure here.", "known_errors": "Against 16 measured energies of NH₃ and small organic molecules on Cu, Ag, Au and Pt, r²SCAN+rVV10 failed our check. It missed them by 0.22 eV on average (31% of their mean), always binding too strongly, and changes between like cases by 0.22 eV (42%). The other methods' errors in the energies were 11% in rev-vdW-DF2, 34% in vdW-DF2 and 55% in RPBE (4 cases). None of those adsorbates had Hf. Against the RPA on its own structures, on Cu, Ru, Mo and TiN, r²SCAN+rVV10 bound molecules more strongly by 0.42 eV on average (44%, in 38 cases), and atoms and radicals by 0.45 eV (12%, in 17). rev-vdW-DF2 did so by 21% and 13%. In 70 random cases, two searches that were at least as thorough as this one differed by over 0.05 eV in five (by up to 1.2 eV, or about 50%), and in a sixth only one of them found a minimum with the molecule whole. So a lower structure is missed in a few per cent or more. In 25 cases, 1.3 to 2 times the area moved the energy by 0.02 eV on average (1%), and 0.19 at most. On ten metallic faces two more held layers moved CO's and O's energies by 0.06 eV on average (2%), and by 0.13 at most.", "notes": ["The energies count from a single molecule, but its vapour can be largely dimers or larger clusters, from which it would bind less strongly."], "adsorption_energy_eV": {"r²SCAN+rVV10": -2.0, "rev-vdW-DF2": -1.46, "vdW-DF2": -1.04}, "agreement": "The 3 functionals agree on the sign. They span 0.96 eV, or 48% of r²SCAN+rVV10's value.", "log10_of_the_desorption_rate_per_s": {"about": "Only an estimate, which takes the binding energy for the barrier. Its prefactor of 1e16 per second is assumed, and could be off by two or three powers of ten. Each 0.1 eV of error in the energy is about another, and r²SCAN+rVV10 mostly binds too strongly, so the true rate is probably higher, and may lie outside the range. A reaction may come first.", "150 °C": {"r²SCAN+rVV10": -8, "range_over_the_functionals": [-8, 4]}, "300 °C": {"r²SCAN+rVV10": -2, "range_over_the_functionals": [-2, 7]}}, "in_r²SCAN+rVV10": {"geometry": {"about": "A bond here is a distance within 0.4 Å of the sum of two covalent radii, or 0.3 Å with H.", "binding": "Its Hf is bonded to 1 Cu of the surface; 2 of its O are each bonded to 1 Cu of the surface.", "bonds_to_the_surface": {"adsorbate Hf (which had bonds to 4 O) to surface Cu": {"ang": [3.16], "bond_index_ICOBI": [0.11]}, "adsorbate O (which had bonds to 1 C and 1 Hf) to surface Cu": {"ang": [2.13, 2.14], "bond_index_ICOBI": [0.11, 0.11]}}, "height_of_its_lowest_O_over_the_outermost_Cu_ang": 2.23, "its_most_changed_bonds_free_and_adsorbed_ang": {"Hf–O": [[1.919, 1.996], [1.92, 1.996], [1.922, 1.905], [1.92, 1.912]], "C–O": [[1.404, 1.436], [1.404, 1.435], [1.404, 1.412], [1.405, 1.408]], "C–H": [[1.099, 1.111], [1.099, 1.11], [1.099, 1.109], [1.091, 1.094]]}, "largest_move_in_the_slab_but_for_H_ang": {"Cu": 0.14}, "shortest_distance_to_its_periodic_images_ang": 5.01}, "parts_of_the_energy_eV": {"straining_the_slab": 0.12, "straining_the_adsorbate": 0.36, "between_its_periodic_images_without_the_slab": -0.02, "joining_the_two_in_those_shapes": -2.46}, "rVV10's_term_within_the_whole_eV": -1.18, "bader_charges_e": {"net_on_the_adsorbate's_atoms": -0.07, "at_its_closest_bonds_before_and_after": {"adsorbate Hf (which had bonds to 4 O)": [2.64, 2.59], "adsorbate O (which had bonds to 1 C and 1 Hf)": [-1.27, -1.23], "surface Cu": [-0.03, -0.13]}}, "dipole_of_the_free_adsorbate_debye": 0.11, "work_function_clean_and_covered_eV": [4.94, 3.65], "d_band_centre_of_the_clean_site_from_the_fermi_level_eV": {"Cu": -2.6}, "other_relaxed_structures": [{"binding": "Its Hf is bonded to 2 Cu of the surface; 2 of its O are each bonded to 1 Cu of the surface.", "closest_bonds": ["adsorbate Hf (which had bonds to 4 O) to surface Cu, 2.89 Å", "adsorbate Hf (which had bonds to 4 O) to surface Cu, 3.08 Å"], "energy_from_the_same_zero_eV": -1.96}], "structure": {"about": "In Å, from the slab's nearest atom, with z along the outward normal.", "cell_ang": [[13.081, 0.0, 0.0], [-6.541, 11.329, 0.0], [0.0, 0.0, 30.0]], "adsorbate": ["Hf 3.81 1.05 2.94", "C 6.89 -1.53 3.78", "C 5.51 -1.77 3.19", "C 4.71 -2.83 3.92", "O 4.79 -0.56 3.15", "H 7.49 -2.45 3.73", "H 6.82 -1.21 4.82", "H 7.42 -0.76 3.20", "H 5.64 -2.11 2.14", "H 4.56 -2.54 4.97", "H 5.24 -3.79 3.90", "H 3.74 -2.97 3.44", "C 2.44 2.06 6.83", "C 3.72 1.63 6.15", "C 4.20 0.27 6.63", "O 3.52 1.61 4.75", "H 2.11 3.03 6.45", "H 2.59 2.15 7.91", "H 1.65 1.33 6.65", "H 4.50 2.38 6.36", "H 5.11 -0.02 6.10", "H 3.44 -0.49 6.44", "H 4.41 0.29 7.70", "C 0.84 -0.57 3.82", "C 0.67 0.63 2.90", "C 0.10 1.86 3.57", "O 1.93 0.94 2.28", "H 1.51 -0.32 4.65", "H 1.24 -1.42 3.27", "H -0.13 -0.86 4.24", "H -0.02 0.33 2.08", "H 0.77 2.20 4.36", "H 0.00 2.67 2.83", "H -0.88 1.65 3.99", "C 6.73 2.70 3.77", "C 5.77 3.51 2.92", "C 5.03 4.59 3.67", "O 4.83 2.63 2.28", "H 7.23 1.95 3.15", "H 6.20 2.20 4.58", "H 7.49 3.35 4.20", "H 6.36 3.99 2.11", "H 4.37 5.14 2.99", "H 5.73 5.30 4.11", "H 4.42 4.15 4.46"], "nearest_atoms_of_the_slab": ["Cu 0.00 0.00 0.00", "Cu 4.44 2.55 0.19", "Cu 6.63 3.83 0.00", "Cu 2.21 1.26 0.19", "Cu 6.60 -1.25 0.03", "Cu 4.41 -2.51 0.03", "Cu 0.02 2.55 0.02", "Cu 6.59 -3.77 0.04", "Cu 4.41 5.09 0.02", "Cu -2.15 1.28 0.04", "Cu 6.59 6.33 0.04", "Cu 4.42 0.00 0.03", "Cu 2.23 -1.27 0.04", "Cu 6.61 1.25 0.03", "Cu -2.15 -1.25 0.05", "Cu 8.78 5.06 0.05", "Cu 0.04 -2.50 0.05", "Cu 8.77 2.53 0.04", "Cu 8.77 0.01 0.06", "Cu 2.22 3.81 0.04", "Cu 0.04 5.06 0.05", "Cu -2.14 3.80 0.05", "Cu 8.77 -2.50 0.05", "Cu 4.41 -5.02 0.05", "Cu 2.23 -3.76 0.06", "Cu 4.41 7.58 0.05", "Cu 2.22 6.32 0.05"]}}, "as_the_other_functionals_relaxed_it": {"rev-vdW-DF2": {"lattice_longer_by_percent": 1.3, "bond_from_its_Hf_to_Cu_ang": 3.26}, "vdW-DF2": {"lattice_longer_by_percent": 5.4, "binding": "Its O is near enough to the surface's Cu for a long or partial bond.", "distance_from_its_O_to_Cu_ang": 2.58}}, "orbital_levels_from_the_vacuum_eV": {"about": "An empty level within 1.2 eV of the vacuum is left out.", "r²SCAN+rVV10": {"free_adsorbate": {"highest_filled": -6.18}}}, "runs_below": "They are those on the slab with its adsorbate, and any that ran out of memory. The references' had like inputs, and are left out with their warnings. The first steps were stopped after six on purpose, which the DFT code can call a failure.", "run_times": ["relaxations with a learned potential, and not DFT (153 atoms): 77 s on one shared H100.", "search for poses with the learned potential PET-MAD-S 1.6.0 and D3 (153 atoms): 1,927 s on 16 vCPUs (Intel Xeon).", "run in the DFT code that needed more memory, 8 runs: 210 to 293 s each on 8 vCPUs (AMD EPYC).", "r²SCAN+rVV10 first steps from several poses in the DFT code, 3 runs (153 atoms): 1,180 to 2,386 s each on 16 vCPUs (AMD EPYC).", "r²SCAN+rVV10 relaxation, 3 runs (153 atoms): 708 to 2,024 s each on 16 vCPUs (AMD EPYC).", "run in the DFT code that needed more memory, 2 runs: 1,272 to 2,894 s each on 16 vCPUs (AMD EPYC, Intel Xeon).", "r²SCAN+rVV10 single point, 2 runs (153 atoms): 993 to 1,124 s each on 32 vCPUs (AMD EPYC).", "r²SCAN+rVV10 single point, 2 runs (153 atoms): 729 to 931 s each on 16 vCPUs (AMD EPYC).", "rev-vdW-DF2 relaxation (153 atoms): 426 s on 16 vCPUs (AMD EPYC).", "rev-vdW-DF2 single point (153 atoms): 187 s on 32 vCPUs (AMD EPYC).", "vdW-DF2 relaxation (153 atoms): 972 s on 16 vCPUs (AMD EPYC).", "vdW-DF2 single point (153 atoms): 160 s on 32 vCPUs (AMD EPYC)."]}